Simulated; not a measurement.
{"title": "A matched pair for the selective deposition of Ru: Ru(chd)(CO)₃, with no inhibitor, on W(110) and on SiO₂", "precursor": "Ru(chd)(CO)₃ [tricarbonyl(1,3-cyclohexadiene)ruthenium]", "co-reactant": "H₂ [hydrogen]", "series": ["Selective deposition: Ru(chd)(CO)₃ [tricarbonyl(1,3-cyclohexadiene)ruthenium], with no inhibitor, on two surfaces. The first is each member in turn, and the second is amorphous SiO₂ with 4.1 OH per nm²", "Selective deposition: each precursor, with no inhibitor, on two surfaces. The first is bare W(110), and the second is amorphous SiO₂ with 4.1 OH per nm²"], "method": "Plane-wave PAW DFT, on periodic slabs. Learned potentials quenched any glass and proposed the poses and paths, and r²SCAN+rVV10 refined the lowest, so it gives the structures, bond lengths and charges. The other functionals' energies are single points on those structures, with hybrids only where the slab has a gap. A lower pose or path may exist, and only a few sorts of first reaction were searched.", "known_errors": "Such calculations failed our test of whether they predict a measured selectivity. A kinetic rule, which we fixed beforehand, turned their energies into a call of growth on one surface, on the other, or with no selectivity. It was right for 22 of 50 published cases (44%), where always saying “no selectivity” is right for 25. Of the 25 selective cases it got 6 and had 3 backwards, and it called 9 of the other 25 selective. Where all the functionals agreed it was right for 19 of 38. On 24 further cases it got 11, as does that same guess. This tests the slabs, the energies and that rule together, and says nothing of any one energy's accuracy. The simpler comparisons of rates that are given here weren't tested themselves, and neither they nor the methods' agreement should be read as a forecast of whether or where a film grows. Each surface is one small, ideal patch, which is taken to stay as it is. A rate is that of the most reactive site that was found, however scarce, so a face with few such sites can seem as reactive as one with many. Steps, grain boundaries, dirt, later reactions, the precursor's decomposition in the gas and the growth of nuclei are left out, so a ratio of first steps' rates isn't a film's selectivity. This method's transition states missed our check against measurements: r²SCAN+rVV10 put 18 of 19, mostly of small molecules on silicon and metals, lower against the gas than experiments do, and was off by 0.38 eV on average (76% of their mean size, or 3.7 decades in a rate at 250 °C), and rev-vdW-DF2 by 0.30 eV (59%). A second check judged r²SCAN+rVV10's mean errors by pass marks that we fixed beforehand. Its measurements are mostly of small molecules, and its desorptions mostly of weakly bound ones, near 200 K. The 55 free-energy barriers to desorption from metals were 22% off, mostly too high, which passes, but is no better than guessing one value for all (rev-vdW-DF2 was 30% off, mostly too low, and misses). Without Au and Ag r²SCAN+rVV10's error is 32%, which would miss. The 31 on bare oxides and graphite were 18% off, which passes (rev-vdW-DF2 was 29% off, and misses). The 20 prefactors of desorption were 1.5 decades off, mostly too high, which only just passes, but is no better than guessing one value for all. The 16 free-energy barriers to a first reaction on metals were 26% off, mostly too low, which misses (rev-vdW-DF2 was 26% off, mostly too low, and misses). The 14 free-energy barriers to a layer's decomposition on metals were 51% off, mostly too high, which misses, and is no better than guessing one value for all (rev-vdW-DF2 was 50% off, and misses). The worst was four times too high, in a perfect layer that left its fragments no free site, and 3 more layers gave no value. The 10 chances that a precursor reacts at a collision were 4.2 decades off, too high in 8, which misses, and is no better than guessing one value for all (rev-vdW-DF2 was 4.0 decades off, too high in 8, and misses). About half of those references are our estimates from the dose that saturates a face, whereas the calculation is for its best site. The 12 chances that H₂ or CH₄ reacts at a collision with a metal were 1.6 decades off, too high in 12, which passes (rev-vdW-DF2 was 1.0 decades off, too high in 10, and passes). The 43 full layers' densities were 27% off, which misses. On metals the outcome was right for 42 of 43 molecules that react on heating, and 18 of 27 that leave whole, which misses. Another 5 of its slowest cases hadn't ended. No rate was checked for a precursor of Mo, Ru or Hf, on a native oxide, or for any precursor on a layer. The SiO₂ slab isn't in its lowest form. The values here count from the slab as it was prepared, unless they say otherwise.", "definitions": "Energies are electronic ones, in eV, with no zero-point term. A binding energy, a top and a reaction energy count from the surface and the molecule apart, and are negative where they lie lower. A reaction's top is its highest saddle, or what stands in for one, and its products may lie higher still. Its barrier is that top above the whole molecule's bound state, as it's given. No barrier was searched between that state and the gas or a path's start, so the desorption barrier is taken as the binding's size. A reaction's values are those of the site where its path was followed, and its product may lie lower at another. A table of the fastest reaction's rates takes each method's own fastest at each temperature. A star marks what is bound to the surface, and ·H a molecule or ligand that has taken up a hydrogen.", "rates": {"about": "Rates are by transition-state theory, from each named method's energies on r²SCAN+rVV10's structures, with a value for each temperature. The spread is the range of the methods' logarithms. rev-vdW-DF2 and optB88-vdW are close kin, so their agreement shows little. Gases are ideal, with their translation, rigid rotation, symmetry number and spin. Calculated vibrations are r²SCAN+rVV10's harmonic ones, of the whole molecule and of the surface's light atoms that it engages. A small imaginary one counts as real, and any under 50 cm⁻¹ is raised to that. Estimated vibrations come from a rule of ours, which turns a gas's rigid motions into soft vibrations and is fitted to calculated ones, so their prefactors are only typical ones. On 919 calculated states, most of them outside that fit, it misses the free energy's thermal part by 12% on average (about 13-fold in a rate at 280 °C), and by far more with bulky ligands, so it's shifted to match a like calculated state where there is one. Where H₂ meets a precursor's fragment, the estimate for a top or an added product is instead the median of the like calculated ones, which misses those by 7% on average. Every site is taken to cover 0.2 nm², to match the calculated one, to ignore its neighbours and to trap each molecule that strikes it while it's empty. Desorption follows from that by detailed balance. “At once” marks a constant over kT/h, about 10¹³ s⁻¹, where this theory fails and no spread is given. A reaction's rate is how fast an unreacted site is converted for good, if that were its only reaction. A product can fall back until its by-product leaves, or until a further step uses it up, which is assumed to take a second. Only the time that a site spends unreacted is counted, so a rate can exceed that step's. An H atom that splits off an arriving molecule on a metal is assumed not to return. The rate includes the wait for a molecule, so it can't exceed the collisions, and methods that all reach that limit may still differ on the barrier. Tunnelling, other conformers and a weakly bound molecule's free gliding are left out, so the spread isn't the whole error. These are single steps on an ideal face, and not rates of growth.", "celsius": [150, 250, 350], "pressures_Pa": {"precursor": 10, "co-reactant": 100}}, "surfaces": {"W(110)": {"is": "bare W(110)", "work_function_eV": {"r²SCAN+rVV10": 4.99}}, "SiO₂": {"is": "amorphous SiO₂ with 4.1 OH per nm²", "note": "This is one patch of 1.5 nm² of one glass, whose sites differ from each other and from other patches'. It has strained small rings, and hollows about 5 Å deep.", "slab's_band_edges_from_the_vacuum_eV": {"r²SCAN+rVV10": {"highest_filled": -8.15, "lowest_empty": -1.93}, "HSE06-D3(BJ)": {"highest_filled": -9.09, "lowest_empty": -1.75}}}}, "precursor_on_the_clean_surfaces": {"W(110)": {"cell": "1.13 nm², 64 atoms before the gas, 3×3 k-points and 540 eV", "whole_molecule": {"held_by": "9 bonds between its C and the face's W, 3 bonds between its Ru and the face's W and 5 bonds between its O and the face's W", "shortest_distances_Å": {"its C to the face's W": 2.15, "its Ru to the face's W": 2.72, "its O to the face's W": 2.13}, "its_most_stretched_bond": "C–O, by 19%", "bader_charge_of_the_bound_molecule_e": -3.24, "binding_energy_eV": {"r²SCAN+rVV10": -5.76, "rev-vdW-DF2": -5.04, "optB88-vdW": -4.69, "spread": "1.07 eV (19%)"}, "vibrations": "calculated"}, "fastest_reaction_by_r²SCAN+rVV10_at_250_C": {"equation": "Ru(chd)(CO)₃ → Ru(chd)(CO)₂* + CO*", "doubts": ["Some of these results are doubtful; see the notes after them."], "sort": "scission of its Ru–CO bond", "lengths_at_its_top_Å": {"Ru–C, parting": 2.92}, "bader_charge_of_the_gas's_atoms_at_its_end_e": -3.66, "top_eV": {"r²SCAN+rVV10": -5.38, "rev-vdW-DF2": -4.62, "optB88-vdW": -4.32, "spread": "1.06 eV (20%)"}, "reaction_energy_eV": {"r²SCAN+rVV10": -6.05, "rev-vdW-DF2": -5.21, "optB88-vdW": -4.88, "spread": "1.17 eV (19%)"}, "vibrations": "calculated", "log10_prefactor_per_second_at_250_C": 13.2, "notes_on_the_results": {"doubts": ["By r²SCAN+rVV10 at 250 °C its product mostly falls back, so its rate rests on the assumed further step, and would be higher if that is quicker, as when its parts move apart on the metal or one of them desorbs."]}}, "other_reactions": [{"equation": "Ru(chd)(CO)₃ → C₉H₇O₃Ru* + H*, by C–H scission", "r²SCAN+rVV10": {"top_eV": -4.01, "reaction_energy_eV": -5.69}}]}, "SiO₂": {"cell": "1.45 nm², 101 atoms before the gas, 1×1 k-points and 540 eV", "whole_molecule": {"held_by": "2 hydrogen bonds between its O and the face's H", "shortest_distances_Å": {"its O to the face's H": 1.79}, "bader_charge_of_the_bound_molecule_e": 0.03, "binding_energy_eV": {"r²SCAN+rVV10": -0.96, "rev-vdW-DF2": -0.81, "optB88-vdW": -1.17, "HSE06-D3(BJ)": -1.04, "ωB97M-V": -0.96, "spread": "0.36 eV (37%)"}, "vibrations": "calculated", "desorption": {"log10_prefactor_per_second_at_250_C": 19.0, "log10_rate_constant_per_second": {"r²SCAN+rVV10": [8.9, 10.8, 12.1], "rev-vdW-DF2": [10.7, 12.3, "at once"], "optB88-vdW": [6.4, 8.8, 10.4], "HSE06-D3(BJ)": [7.9, 10.1, 11.5], "ωB97M-V": [8.9, 10.8, 12.1], "spread": [4.3, 3.5, null]}}}, "fastest_reaction_by_r²SCAN+rVV10_at_250_C": {"equation": "Ru(chd)(CO)₃ → Ru(chd)(CO)₂* + CO", "doubts": ["Some of these results are doubtful; see the notes after them."], "sort": "loss of its CO to the gas", "lengths_at_its_top_Å": {"Ru–C, parting": 3.04, "Ru–O, forming": 2.7}, "top_eV": {"r²SCAN+rVV10": 0.87, "rev-vdW-DF2": 0.99, "optB88-vdW": 0.58, "HSE06-D3(BJ)": 0.79, "ωB97M-V": 0.59, "spread": "0.41 eV (47%)"}, "reaction_energy_with_the_by_product_in_the_gas_eV": {"r²SCAN+rVV10": 0.91, "rev-vdW-DF2": 0.96, "optB88-vdW": 0.65, "HSE06-D3(BJ)": 0.76, "ωB97M-V": 0.55, "spread": "0.41 eV (45%)"}, "the_same_with_the_product_settled_to_a_lower_form_which_the_rates_do_not_use_eV": {"r²SCAN+rVV10": 0.72, "rev-vdW-DF2": 0.78, "optB88-vdW": 0.41, "HSE06-D3(BJ)": 0.58, "ωB97M-V": 0.39, "spread": "0.39 eV (54%)"}, "desorption_barrier_of_the_by_product_eV": {"r²SCAN+rVV10": 0.13, "rev-vdW-DF2": 0.11, "optB88-vdW": 0.16, "HSE06-D3(BJ)": 0.14, "ωB97M-V": 0.12, "spread": "0.05 eV (38%)"}, "vibrations": "calculated and estimated", "log10_prefactor_per_second_at_250_C": 14.9, "notes_on_the_results": {"doubts": ["Another proposed path, which might be lower, came to nothing in DFT."]}}, "other_reactions": [{"equation": "O–H* + Ru(chd)(CO)₃ → O–Ru(CO)₃(chd·H)*", "doubts": ["Its top is the highest structure on the lowest way through all that DFT's search calculated, and may be no true saddle."], "r²SCAN+rVV10": {"top_eV": -0.08, "reaction_energy_eV": -0.69}, "notes_on_the_results": {"doubts": ["At 250 °C its product mostly falls back."]}}]}}, "co_reactant_on_the_clean_surface": {"W(110)": {"cell": "1.13 nm², 64 atoms before the gas, 3×3 k-points and 510 eV", "doubts": ["Some of these results are doubtful; see the notes after them."], "whole_molecule": {"held_by": "2 bonds between its H and the face's W", "shortest_distances_Å": {"its H to the face's W": 1.87}, "its_most_stretched_bond": "H–H, by 21%", "bader_charge_of_the_bound_molecule_e": -0.18, "binding_energy_eV": {"r²SCAN+rVV10": -0.57, "rev-vdW-DF2": -0.42, "optB88-vdW": -0.35, "spread": "0.22 eV (39%)"}, "vibrations": "calculated", "desorption": {"log10_prefactor_per_second_at_250_C": 14.7, "log10_rate_constant_per_second": {"r²SCAN+rVV10": [8.5, 9.7, 10.5], "rev-vdW-DF2": [10.3, 11.1, 11.7], "optB88-vdW": [11.1, 11.8, 12.3], "spread": [2.6, 2.1, 1.8]}}}, "fastest_reaction_by_r²SCAN+rVV10_at_250_C": {"equation": "H₂ → H* + H*", "sort": "scission of its H–H bond", "lengths_at_its_top_Å": {"H–H, parting": 1.04}, "bader_charge_of_the_gas's_atoms_at_its_end_e": -0.98, "barrier_eV": {"r²SCAN+rVV10": 0.03, "rev-vdW-DF2": 0.04, "optB88-vdW": 0.05, "spread": "0.02 eV"}, "top_eV": {"r²SCAN+rVV10": -0.55, "rev-vdW-DF2": -0.38, "optB88-vdW": -0.3, "spread": "0.25 eV (45%)"}, "reaction_energy_eV": {"r²SCAN+rVV10": -1.77, "rev-vdW-DF2": -1.44, "optB88-vdW": -1.34, "spread": "0.43 eV (24%)"}, "vibrations": "calculated"}, "log10_rate_of_the_fastest_reaction_per_site_per_second": {"r²SCAN+rVV10": [6.3, 6.2, 6.2], "rev-vdW-DF2": [6.3, 6.2, 6.1], "optB88-vdW": [6.2, 6.2, 6.1], "spread": [0.1, 0.0, 0.1]}, "notes_on_the_results": {"doubts": ["The bound molecule has a bond far longer than in the gas (H–H, by 21%), so it's only loosely called whole."]}}}, "co_reactant_on_what_the_precursor_leaves_at_250_C": {"SiO₂": {"the_fragment": "It's the product of Ru(chd)(CO)₃ → Ru(chd)(CO)₂* + CO. The fragment is taken as given. By r²SCAN+rVV10 at 250 °C and 10 Pa it forms at 10^-9.3 s⁻¹ for each site. That first reaction has doubts of its own. An atom that is called the face's may be the fragment's.", "cell": "1.45 nm², 120 atoms before the gas, 1×1 k-points and 540 eV", "whole_molecule": {"held_by": "no bond or hydrogen bond, going by distances", "shortest_distances_Å": {"its H to the face's H": 2.26}, "bader_charge_of_the_bound_molecule_e": 0.0, "binding_energy_eV": {"r²SCAN+rVV10": -0.07, "rev-vdW-DF2": -0.02, "optB88-vdW": -0.06, "HSE06-D3(BJ)": -0.05, "spread": "0.05 eV"}, "vibrations": "calculated", "desorption": {"log10_rate_constant_per_second": {"r²SCAN+rVV10": ["at once", "at once", "at once"], "rev-vdW-DF2": ["at once", "at once", "at once"], "optB88-vdW": ["at once", "at once", "at once"], "HSE06-D3(BJ)": ["at once", "at once", "at once"]}}}, "fastest_reaction_by_r²SCAN+rVV10_at_250_C": {"equation": "Ru(chd)(CO)₂* + H₂ → Ru(chd)(CO)₂(H₂), which leaves the face", "doubts": ["Its top is the highest structure on the lowest way through all that DFT's search calculated, and may be no true saddle.", "Some of these results are doubtful; see the notes after them."], "sort": "displacement of the whole fragment from the face", "lengths_at_its_top_Å": {"Ru–O, parting": 2.81, "Ru–H, forming": 4.27}, "barrier_eV": {"r²SCAN+rVV10": 0.12, "rev-vdW-DF2": 0.05, "optB88-vdW": 0.05, "HSE06-D3(BJ)": 0.09, "spread": "0.07 eV (58%)"}, "top_eV": {"r²SCAN+rVV10": 0.05, "rev-vdW-DF2": 0.02, "optB88-vdW": -0.01, "HSE06-D3(BJ)": 0.04, "ωB97M-V": 0.11, "spread": "0.12 eV"}, "reaction_energy_with_the_by_product_in_the_gas_eV": {"r²SCAN+rVV10": 0.48, "rev-vdW-DF2": 0.43, "optB88-vdW": 0.81, "HSE06-D3(BJ)": 0.48, "ωB97M-V": 0.46, "spread": "0.38 eV (79%)"}, "desorption_barrier_of_the_by_product_eV": {"r²SCAN+rVV10": 1.04, "rev-vdW-DF2": 0.93, "optB88-vdW": 1.27, "HSE06-D3(BJ)": 1.14, "ωB97M-V": 1.02, "spread": "0.34 eV (33%)"}, "vibrations": "calculated and estimated", "log10_prefactor_per_second_at_250_C": 13.3, "notes_on_the_results": {"doubts": ["An approximate top stands in for its transition state, so its rate is rough.", "Its top has no imaginary vibration among the atoms that were moved, so it's very flat, or needs more of the face to move."]}}, "log10_rate_of_the_fastest_reaction_per_site_per_second": {"r²SCAN+rVV10": [3.3, 3.9, 4.2], "rev-vdW-DF2": [3.7, 4.2, 4.5], "optB88-vdW": [-0.7, 1.1, 2.3], "HSE06-D3(BJ)": [3.4, 3.9, 4.3], "spread": [4.4, 3.1, 2.2]}, "other_reactions": [{"equation": "Ru(chd)(CO)₂* + H₂ → RuH(CO)₂(chd·H)*, and then RuC₈H₁₀O₂ leaves to the gas", "doubts": ["Its top is the highest structure on the lowest way through all that DFT's search calculated, and may be no true saddle.", "Some of these results are doubtful; see the notes after them."], "r²SCAN+rVV10": {"top_eV": 0.05, "reaction_energy_with_the_by_product_in_the_gas_eV": 0.32}, "notes_on_the_results": {"doubts": ["A stretch of that way, between two like minima, has no located saddle, and a higher one may lie there.", "Its top has no imaginary vibration among the atoms that were moved, so it's very flat, or needs more of the face to move.", "Its by-product was taken away and the rest relaxed. A short scan of any bond that held it met nothing harder than the reaction itself, but no saddle was searched for, so the rate is an upper limit."]}}, {"equation": "Ru(chd)(CO)₂* + H₂ → Ru(chd)(CO)(H₂)* + CO", "doubts": ["Its top is the highest structure on the lowest way through all that DFT's search calculated, and may be no true saddle."], "r²SCAN+rVV10": {"top_eV": 1.33, "reaction_energy_with_the_by_product_in_the_gas_eV": 1.51}, "notes_on_the_results": {"doubts": ["At its path's end the fragment's metal has lost its last bond to the face, which the equation doesn't show."]}}]}}, "comparison": {"about": "These are calculated steps on ideal slabs, and no forecast of whether or where a film grows, even where the methods agree. A rule that we built on such steps called 22 of 50 published cases of selective deposition rightly (44%), where always saying “no selectivity” gets 25. What follows comes from the same states as the rates above. The precursor's uptake is how often an empty site gains it for at least a second. Where the bound molecule stays that long, every collision is assumed to count, less any that a calculated saddle before that state turns back. Otherwise it's the collisions times the chance of its likeliest reaction that leaves its central atom there. It has a range where a product can fall back or carry that atom off, or where the whole molecule, if it ignored its neighbours, would fill most sites but leaves within a second, as the further step that uses that state up takes a second or no time. Where r²SCAN+rVV10 has a by-product leave within that second, its calculated exit is the further step, and gives no range.", "log10_of_the_precursor's_uptake_on_W(110)_over_that_on_SiO₂": {"r²SCAN+rVV10": ["4.6 to 12.4", "4.8 to 13.5", "4.9 to 12.0"], "rev-vdW-DF2": ["5.1 to 14.5", "5.2 to 14.6", "5.3 to 12.9"], "optB88-vdW": ["1.5 to 10.0", "2.3 to 10.7", "2.8 to 9.7"], "spread": [4.5, 3.9, 3.2]}, "at_250_C": "By r²SCAN+rVV10, on W(110) the precursor binds by 5.8 eV and stays, and is assumed to be taken up at every collision, which is an upper limit, as any barrier on its way in is left out. On SiO₂ the precursor is taken up by reacting (Ru(chd)(CO)₃ → Ru(chd)(CO)₂* + CO), at about 10^-9 s⁻¹, or at very roughly 10^-1 s⁻¹ if the product of another path (O–H* + Ru(chd)(CO)₃ → O–Ru(CO)₃(chd·H)*), which can fall back, is used up at once. On SiO₂ that reaction may have an easier way than the one that is given, so the rate may be too low. Its calculated uptake is at least tenfold faster on W(110) by all 3 methods."}, "run_times": {"about": "Measured hours of all the calculations that this pair draws on, most of which other records share. A card is a GPU.", "programs": ["dft", "dft", "PET-MAD-S 1.6.0", "dft-python", "simple-dftd3 1.7"], "r²SCAN+rVV10": {"core_hours": 803.16}, "rev-vdW-DF2": {"core_hours": 37.05}, "optB88-vdW": {"core_hours": 55.97}, "HSE06-D3(BJ)": {"core_hours": 37.26, "card_hours": 0.05}, "ωB97M-V": {"core_hours": 113.92, "card_hours": 0.11}, "searches, and other runs": {"core_hours": 284.32, "card_hours": 0.19}}}